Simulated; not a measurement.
{"formula": "ZrMn2", "space_group": "R-3m", "property": "plasma frequency and Fermi velocity", "method": {"name": "r²SCAN", "program": "The DFT code and BoltzTraP2 26.3.1", "known_error": "In our tests on 28 metals, its plasma frequencies missed the measured ones by 13% in the median and were mostly too high, most of all in the magnets Fe and FeSn, at 1.7 and 2.6 times the measured."}, "notes": ["BoltzTraP2 interpolated the bands from 231 irreducible k-points. The sums over the Fermi surface are at 300 K, without spin–orbit coupling. The plasma frequency is Drude's, unscreened. All electrons are taken to have one mean free path λ, which isn't calculated. Correlations that make electrons heavier are left out.", "These are the figures of the magnetic order that is given, and can change much with that order.", "The remaining notes are on the crystal's structure and ground state.", "r²SCAN can give a metal moments that are too large, or that the real one lacks, and can choose the wrong order.", "r²SCAN's large moments on Mn made several metals' volumes over 5% too large in our tests."], "caution": "The crystal's structure or ground state is in some doubt; see the notes after the results.", "values": {"plasma_frequency_eV": 3.27, "rms_fermi_velocity_1e5_m_per_s": 2.92, "resistivity_times_mean_free_path_1e-16_ohm_m2": 14.5, "lowest_plasma_frequency_eV": 3.27, "highest_plasma_frequency_eV": 3.28, "resistivity_times_mean_free_path_along_best_axis_1e-16_ohm_m2": 14.3, "resistivity_times_mean_free_path_along_worst_axis_1e-16_ohm_m2": 15.0, "spin_polarisation_of_current_percent": 41}, "structure": {"cell": {"a": 5.293, "c": 12.285}, "sites": [["Zr", "6c", 0, 0, 0.3745], ["Mn", "3a", 0, 0, 0], ["Mn", "9d", 0.5, 0, 0.5]], "relaxed_in": "r²SCAN", "starting_structure": "a calculated one from the Open Quantum Materials Database"}, "ground_state": {"method": "r²SCAN", "program": "dft", "energy_above_hull_meV_per_atom": 34, "magnetic_order": "ferrimagnetic"}, "notes_on_the_results": {"notes": ["The plasma frequency is 3.28 eV in the ab plane and 3.27 along c, with a root mean square of 3.27.", "The resistivity times λ is 14.3 × 10⁻¹⁶ Ω m² in the ab plane and 15.0 along c, with a harmonic mean of 14.5.", "The mean plasma frequency is 2.75 eV for the majority spin and 1.78 eV for the minority spin, which add in squares. In these sums the two spins have 0.51 and 0.28 states per eV and atom, with root-mean-square velocities of 3.05 and 2.66 × 10⁵ m/s. With one relaxation time, the current's spin polarisation is 41%, in favour of the majority spin.", "The remaining notes are on the crystal's structure and ground state.", "The crystal's relaxation began in space group Fd-3m with 6 atoms in the primitive cell, and didn't keep that symmetry.", "The crystal lies 34 meV per atom above another structure of this formula, one from the Materials Project in space group P6_3/mmc."]}, "run_times": {"this_property": ["r²SCAN single point with band energies, 3 runs (6 atoms, 1,024 k-points, spin-polarised): from 13 s (bands at 85 k-points) to 21 s (bands at 320 k-points) on 16 vCPUs (AMD EPYC), summing to 49 s.", "BoltzTraP2, band interpolation and Boltzmann transport, 2 runs (6 atoms): 6 s (10 bands, 85 irreducible k-points) and 6 s (11 bands, 231 irreducible k-points) on 4 vCPUs (AMD EPYC).", "Together these used 14 vCPU-minutes."]}}